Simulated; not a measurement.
{"formula": "C7H6K3N3O4PbS3", "space_group": "P2_1/m", "property": "effective masses", "method": {"name": "r²SCAN+rVV10 without spin–orbit coupling or phonons, as the bare bands' conductivity masses, averaged over each edge's carriers at 300 K", "program": "The DFT code and BoltzTraP2 26.3.1"}, "notes": ["A carrier's mass is the harmonic mean over directions.", "The distance to the next band is the least at one k-point, among the states within 0.1 eV of the edge.", "Spin–orbit coupling on its heavy atoms can change the masses markedly.", "Values are capped at 50 mₑ. A heavier mass is only rough, and the interpolation's noise can make it far too light.", "Coordinates of k are in the reciprocal axes of the conventional cell.", "The remaining notes are on the crystal's structure and ground state.", "The gap in r²SCAN+rVV10 is typically 20 to 30% too narrow, by our tests.", "With spin–orbit coupling a gap in r²SCAN+rVV10 is usually too narrow, so it needn't be nearer the real one than the gap without."], "caution": "Some of these results are doubtful; see the notes after them.", "values": {"electron_mass_mₑ": 1.5, "electron_masses_by_direction_mₑ": {"at 2° from a": 0.57, "at 2° from the normal to the ab plane": 5.6, "along b": 42}, "electron_density_of_states_mass_mₑ": 2.9, "effective_density_of_conduction_states_at_300_K_per_cm3": 1.2e+20, "conduction_bottom_at": "zone-boundary point k = (0.5, 0, 0)", "distance_to_the_next_conduction_band_eV": 0.0, "hole_mass_mₑ": 4.5, "hole_masses_by_direction_mₑ": {"along [101]": 3.0, "along b": 3.2, "at 12° from [10−1]": "over 50"}, "hole_density_of_states_mass_mₑ": 6.4, "effective_density_of_valence_states_at_300_K_per_cm3": 4e+20, "valence_top_at": "zone-boundary point k = (0, 0, 0.5)", "distance_to_the_next_valence_band_eV": 0.0}, "structure": {"cell": {"a": 6.183, "b": 18.897, "c": 7.53, "beta": 106.69}, "sites": [["K", "2e", 0.2671, 0.25, 0.0715], ["K", "4f", 0.3692, 0.0925, 0.3952], ["Pb", "2e", 0.9353, 0.25, 0.4477], ["C", "2e", 0.4892, 0.25, 0.6196], ["C", "4f", 0.0533, 0.5784, 0.3389], ["C", "4f", 0.2074, 0.6362, 0.8236], ["C", "4f", 0.2419, 0.5691, 0.9342], ["O", "4f", 0.0117, 0.6648, 0.7777], ["O", "4f", 0.3672, 0.6622, 0.7724], ["N", "2e", 0.3583, 0.25, 0.4692], ["N", "4f", 0.2157, 0.5438, 0.3988], ["H", "4f", 0.1011, 0.5588, 0.99], ["H", "4f", 0.2571, 0.5254, 0.8431], ["H", "4f", 0.3989, 0.5721, 0.0465], ["S", "2e", 0.6656, 0.25, 0.824], ["S", "4f", 0.1757, 0.1256, 0.744]], "relaxed_in": "r²SCAN+rVV10", "starting_structure": "a measured one from the Crystallography Open Database"}, "ground_state": {"method": "r²SCAN+rVV10", "program": "dft", "energy_above_hull_meV_per_atom": 142, "magnetic_order": "none"}, "notes_on_the_results": {"notes": ["Holes, whose edge lies at the zone-boundary point k = (0, 0, 0.5): 2.96 mₑ along [101], 3.17 along b and over 97 at 12° from [10−1], with a harmonic mean of 4.52. Their density-of-states mass, with all bands and valleys, is 6.36 mₑ. At the edge's own wavevector, the next band lies 0.09 eV lower. Among the states within 0.1 eV of the edge, that vertical distance falls to zero.", "The remaining notes are on the crystal's structure and ground state.", "The ground state's band edges weren't searched for again with spin–orbit coupling, so its gap with that may be too wide."], "on_the_method": {"known_error": "We have no test on bands as narrow as its holes', whose masses depend strongly on the functional, and whose real carriers often hop as small polarons."}}, "run_times": {"this_property": ["r²SCAN+rVV10 single point with band energies, 6 runs (54 atoms, 12 k-points): from 11 s (bands at 1 k-point) to 1.8 min (bands at 320 k-points) on 16 vCPUs (AMD EPYC), summing to 6.2 min.", "BoltzTraP2, band interpolation and Boltzmann transport (54 atoms, 14 bands, 455 irreducible k-points): 4 s on 4 vCPUs (AMD EPYC).", "Together these used 1.7 vCPU-hours."]}}